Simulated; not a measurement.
{"formula": "Bi2InS4Cl", "space_group": "C2/m", "property": "spin–orbit splittings at the band edges", "method": {"name": "r²SCAN with spin–orbit coupling", "program": "dft", "known_error": "In our tests on 11 semiconductors with no atom heavier than tellurium, r²SCAN's split-off energies were typically 5% under the measured ones (in Carrier and Wei, arXiv:cond-mat/0403409), while its gaps are usually too narrow, and its spin splittings have had only one test against measurement (Sakano et al., arXiv:1205.3005)."}, "notes": ["The bands, and so the gap, were made self-consistent with spin–orbit coupling, with no atom moved.", "The crystal has an inversion, which with time reversal keeps every level twofold, so no band's spins are split.", "Coordinates of k are in the reciprocal axes of the conventional cell.", "The remaining notes are on the crystal's structure and ground state.", "Without spin–orbit coupling, the gap in r²SCAN+rVV10 of a compound of Pb, Bi or Po can be far wider than the real one, as it is in PbTe and Bi₂Te₃.", "With spin–orbit coupling a gap in r²SCAN+rVV10 is usually too narrow, so it needn't be nearer the real one than the gap without."], "values": {"r²SCAN_gap_without_the_coupling_eV": 1.95, "r²SCAN_gap_with_the_coupling_eV": 1.74, "valence_top_at": "near k = (0, 0.25, 0.5)", "conduction_bottom_at": "near k = (0.4, 0, −0.41)", "valence_spin_splitting_meV": 0, "valence_spin_splitting_coefficient_α_eV_Å": 0, "conduction_spin_splitting_meV": 0, "conduction_spin_splitting_coefficient_α_eV_Å": 0}, "structure": {"cell": {"a": 12.382, "b": 3.908, "c": 8.47, "beta": 115.01}, "sites": [["Bi", "4i", 0.2035, 0, 0.7234], ["In", "2a", 0, 0, 0], ["S", "4i", 0.1623, 0, 0.3179], ["S", "4i", 0.3749, 0, 0.0549], ["Cl", "2d", 0, 0.5, 0.5]], "relaxed_in": "r²SCAN+rVV10", "starting_structure": "a calculated one from the Materials Project"}, "ground_state": {"method": "r²SCAN+rVV10", "program": "dft", "energy_above_hull_meV_per_atom": 0, "magnetic_order": "none"}, "notes_on_the_results": {"notes": ["Without the coupling, neither edge is a threefold level that lies clear of the other bands, so no split-off energy is given."]}, "run_times": {"this_property": ["r²SCAN single point, 2 runs (8 atoms): 7 s (54 k-points) and 10 s (240 k-points) on 4 vCPUs (AMD EPYC).", "r²SCAN single point with band energies, 3 runs (8 atoms, 54 k-points): from 6 s (bands at 22 k-points) to 12 s (bands at 107 k-points) on 4 vCPUs (AMD EPYC), summing to 28 s.", "r²SCAN+SOC single point with band energies (8 atoms, 54 k-points, with a search for the band edges over many further k-points): 10 s on 16 vCPUs (AMD EPYC).", "Together these used 5.7 vCPU-minutes."]}}